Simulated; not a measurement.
{"formula": "Ba3FeSbO7", "space_group": "I4mm", "property": "vacancy", "of": {"defect": "Sb vacancy", "charge": 0}, "method": {"name": "r²SCAN+U (U = 2.5 eV on Fe) supercell, relaxed in a fixed cell", "program": "dft", "known_error": ""}, "notes": ["It is in an antiferromagnetic supercell of 96 atoms that repeats every 11.4 Å.", "In the compound the chemical potential of Sb is at most its element's, and wherever it is lower, the vacancy costs less by as much.", "Only the neutral defect was calculated, though in a crystal with a gap a charged one may cost less.", "The values leave out spin–orbit coupling.", "The remaining notes are on the crystal's structure and ground state.", "In our tests on oxides, the gap in r²SCAN with a U missed measured ones by 0.5 eV on average, and was about as often too wide as too narrow.", "r²SCAN+U can choose the wrong magnetic order, or give one to a crystal that really has none."], "values": {"formation_energy_with_its_atom_put_in_its_element_eV": 7.38, "element_as": "rhombohedral Sb (space group R-3m)", "change_of_net_moment_muB": null}, "structure": {"cell": {"a": 4.035, "c": 22.275}, "sites": [["Ba", "2a", 0, 0, 0], ["Ba", "2a", 0, 0, 0.1688], ["Ba", "2a", 0, 0, 0.37], ["Fe", "2a", 0, 0, 0.574], ["Sb", "2a", 0, 0, 0.777], ["O", "2a", 0, 0, 0.486], ["O", "2a", 0, 0, 0.6914], ["O", "2a", 0, 0, 0.8661], ["O", "4b", 0, 0.5, 0.0839], ["O", "4b", 0, 0.5, 0.2811]], "relaxed_in": "r²SCAN+U (U = 2.5 eV on Fe)", "starting_structure": "a calculated one, made by putting other elements into a structure from the Materials Project or the Crystallography Open Database and relaxing it with the learned potential PET-OMat"}, "ground_state": {"method": "r²SCAN+U", "program": "dft", "energy_above_hull_meV_per_atom": 2, "magnetic_order": "antiferromagnetic"}, "notes_on_the_results": {"notes": ["Relaxing moves the nearest atoms: 6 O by 0.12 to 0.74 Å outwards. The distances that shorten by 0.4 Å or more, to under 3.6 Å, are 1 Ba–O from 2.98 to 2.48 Å, 1 Fe–O from 2.61 to 1.75 Å, 2 O–O from 3.13 to 2.63 Å and 1 O–O from 4.58 to 3.58 Å.", "It has a net moment of 2.28 μB. This cell's electrons don't divide between the spins in whole numbers, as a lone defect's would, so its moment is unsure. The crystal's gap in r²SCAN+U is 1.63 eV, and the vacancy leaves 3.0 empty states in it, about 0.3 eV above the valence band (from 0.2 to 0.6 eV in this cell), and 2.0 holes in the valence band or near it. Electrons or holes crowd the band of so small a cell, and an estimate of that, 1.13 eV, has been taken off the energy. Even so, the vacancy's energy can lie 0.5 eV from a lone one's.", "If Sb's charge in the crystal is +5, as was assumed, its vacancy leaves five holes. A U can hold them on single atoms, so relaxations were started with them on chosen atoms, and with none chosen. In the lowest, they go partly to 1 Fe at 4.5 Å and 2 Fe at 6.1 Å from the empty site. The moment within those atoms' spheres is 3.0 to 3.2 μB, against 3.8 in the crystal. Of the three starts, one ended in that state. The start on 1 Fe at 4.5 Å and 4 Fe at 6.1 Å ended with them partly on 1 Fe at 4.5 Å and 2 Fe at 6.1 Å, 0.51 eV higher. The start with none chosen ended with them partly on 1 Fe at 4.5 Å, 2 Fe at 6.1 Å and 1 Fe at 7.3 Å, 0.57 eV higher, and with a net moment of 1.0 μB in the cell against the lowest's 2.0. No start put a lone hole on a single anion. Other placements may be lower.", "A learned potential (PET-OMat) gave DFT its first guess, and found no other low minimum by pushing the atoms around this vacancy. Five further starting structures for DFT had a new bond or two between the vacancy's anions, or one anion moved into the empty site. Those gave no clearly lower form. Also relaxed: the same site from a starting structure with an anion in the empty site, 0.49 eV higher, but 0.52 eV lower without our estimates for crowded bands (its largest move is O's 0.76 Å and its shortest new contact is Fe–O at 1.74 Å); the same site from a starting structure with bonded anions, 1.42 eV higher (its largest move is O's 1.48 Å and its shortest new contact is O–O at 1.31 Å); the same site from a starting structure with bonded anions, 1.84 eV higher (its largest move is O's 1.51 Å and its shortest new contact is O–O at 1.33 Å); the same site from a starting structure with an anion in the empty site, 1.89 eV higher; the same site from a starting structure with bonded anions, 3.14 eV higher."]}, "run_times": {"this_property": ["The learned potential PET-OMat, relaxations of a supercell with a vacancy (95 atoms, 1 defect position): 2.0 min on 16 vCPUs (AMD EPYC).", "r²SCAN+U relaxation in a fixed cell, 19 runs (4 k-points, spin-polarised): from 80 s (96 atoms, 6 steps) to 24 min (95 atoms, 20 steps) on 16 vCPUs, summing to 1.8 h.", "r²SCAN+U single point, 2 runs (24 atoms, spin-polarised): 28 s (16 k-points) and 63 s (48 k-points) on 4 vCPUs (Intel Xeon).", "r²SCAN+U single point, 2 runs (95 atoms, 12 k-points, spin-polarised): 1.8 to 2.5 min each on 16 vCPUs (Intel Xeon).", "Together these used 31 vCPU-hours.", "Its runs, timed or not, include those on the perfect crystal, but not any shared ones behind its element's energy."]}}